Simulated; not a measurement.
{"material": "amorphous Sr₀.₉Lu₀.₁O₁.₀₅ on 4H-SiC", "family": "amorphous insulators on GaN and silicon carbide", "design": {"channel": "4H-SiC", "host": "Sr", "guest": "Lu", "share": 0.1, "nitrogen": 0}, "what": "one periodic stack of amorphous Sr₀.₉Lu₀.₁O₁.₀₅ and 4H-SiC(0001), with two interfaces", "formula": "Lu4Sr40C120H24O58Si120", "method": "Quenched from the melt with the learned potential PET-MAD, and partly relaxed in r²SCAN with the channel's inner planes held. The barriers use this stack's line-up, HSE06 edges for the channel, and dielectric-dependent PBE0 edges for the vibrating glass. The channel is two mirrored halves, whose backs are capped with hydrogen and face each other across a gap.", "check_against_measurements": {"summary": "Barriers for holes were compared with 18 photoemission values from three groups, mostly of simple oxides on GaN. A change of insulator within one group's values was 0.63 eV off, against 1.03 eV for predicting no change, but among the metal oxides alone it was hardly better than predicting no change. Barriers for electrons failed the same check (1.6 eV off, no better than no change), and oxynitrides, the interface's own dipole and the other properties are unchecked.", "properties": {"barrier for holes": {"bar": "missed, with an error in a change of 0.63 eV, where 0.5 was allowed and predicting no change gives 1.03", "least_change_taken_as_resolved": "0.65 eV"}}, "failed": {"barrier for electrons": "an error in a change of 1.63 eV, against a bar of 0.50 and 1.60 for predicting no change"}}, "known_limit": "Against 12 measured cases on GaN and SiC, ten of this method's conduction edges were within about 0.8 eV, as often high as low. MgO's was about 3 eV too low, and that of an oxide of Al and Ti 1.5 eV too high. So a change in the barrier for electrons between insulators was no better than predicting none.", "caveats": ["By our own rule, a cell is partly crystallised if its cations' strongest Bragg peak is over half a perfect crystal's. Glassy ones have 0.15 to 0.4 of it, and some lie between.", "The hybrid's gaps of these glasses can miss those of real films by about 2 eV either way. Silica's is 9.9 eV against a measured 8.9 (Afanas'ev and Stesmans, 2000), and MgO's barriers on GaN are 2.3 eV for holes and 0.1 for electrons, against a measured 1.2 and 2.8 (Supardan and colleagues, 2019)."], "quench_ps": 13.8, "partly_crystallised": false, "strongest_bragg_peak_of_the_cations": 0.276, "barriers_ev": {"electrons": -1.694, "holes": 2.908}, "r2scan_gap_at_one_k_point_ev": 0.583, "largest_force_left_ev_angstrom": 0.11, "structure_from_learned_potential": {"lattice_angstrom": [[9.228, 5.328, 0.0], [-9.228, 5.328, 0.0], [0.0, 0.0, 51.886]], "sites_fractional": [["Si", 0.0095, 0.5048, 0.5292], ["Si", 0.1653, 0.8338, 0.5302], ["Si", 0.9916, 0.9982, 0.5292], ["Si", 0.1659, 0.331, 0.5184], ["Si", 0.3365, 0.6692, 0.5284], ["Si", 0.3304, 0.1634, 0.5286], ["Si", 0.4969, 0.4938, 0.5304], ["Si", 0.6655, 0.8396, 0.5295], ["Si", 0.4977, 0.0001, 0.5297], ["Si", 0.669, 0.3312, 0.5303], ["Si", 0.8335, 0.6665, 0.531], ["Si", 0.8404, 0.172, 0.5294], ["C", 0.1702, 0.6705, 0.5162], ["C", 0.3314, 0.999, 0.5164], ["C", 0.1637, 0.1626, 0.5153], ["C", 0.3346, 0.4992, 0.5159], ["C", 0.4995, 0.8349, 0.5159], ["C", 0.5005, 0.3313, 0.517], ["C", 0.664, 0.6657, 0.5182], ["C", 0.8317, 0.0024, 0.5158], ["C", 0.6687, 0.1664, 0.5171], ["C", 0.8365, 0.5003, 0.5177], ["C", 0.9981, 0.8331, 0.5172], ["C", 0.0019, 0.3366, 0.5148], ["Si", 0.1672, 0.6684, 0.4801], ["Si", 0.3333, 0.9994, 0.4802], ["Si", 0.1659, 0.1643, 0.4787], ["Si", 0.3351, 0.5014, 0.4789], ["Si", 0.5, 0.8344, 0.48], ["Si", 0.5011, 0.3331, 0.4804], ["Si", 0.6666, 0.6665, 0.481], ["Si", 0.8321, 0.9997, 0.48], ["Si", 0.6665, 0.1661, 0.4806], ["Si", 0.8338, 0.5005, 0.4808], ["Si", 0.999, 0.8325, 0.4806], ["Si", 0.9987, 0.3338, 0.4786], ["C", 0.1667, 0.5, 0.4676], ["C", 0.3333, 0.8333, 0.4676], ["C", 0.1667, 1.0, 0.4676], ["C", 0.3333, 0.3333, 0.4676], ["C", 0.5, 0.6667, 0.4676], ["C", 0.5, 0.1667, 0.4676], ["C", 0.6667, 0.5, 0.4676], ["C", 0.8333, 0.8333, 0.4676], ["C", 0.6667, 1.0, 0.4676], ["C", 0.8333, 0.3333, 0.4676], ["C", 0.0, 0.6667, 0.4676], ["C", 0.0, 0.1667, 0.4676], ["Si", 0.1667, 0.5, 0.4311], ["Si", 0.3333, 0.8333, 0.4311], ["Si", 0.1667, 1.0, 0.4311], ["Si", 0.3333, 0.3333, 0.4311], ["Si", 0.5, 0.6667, 0.4311], ["Si", 0.5, 0.1667, 0.4311], ["Si", 0.6667, 0.5, 0.4311], ["Si", 0.8333, 0.8333, 0.4311], ["Si", 0.6667, 1.0, 0.4311], ["Si", 0.8333, 0.3333, 0.4311], ["Si", 0.0, 0.6667, 0.4311], ["Si", 0.0, 0.1667, 0.4311], ["C", 0.1667, 0.6667, 0.419], ["C", 0.3333, 0.0, 0.419], ["C", 0.1667, 0.1667, 0.419], ["C", 0.3333, 0.5, 0.419], ["C", 0.5, 0.8333, 0.419], ["C", 0.5, 0.3333, 0.419], ["C", 0.6667, 0.6667, 0.419], ["C", 0.8333, 0.0, 0.419], ["C", 0.6667, 0.1667, 0.419], ["C", 0.8333, 0.5, 0.419], ["C", 0.0, 0.8333, 0.419], ["C", 0.0, 0.3333, 0.419], ["Si", 0.1667, 0.6667, 0.3826], ["Si", 0.3333, 0.0, 0.3826], ["Si", 0.1667, 0.1667, 0.3826], ["Si", 0.3333, 0.5, 0.3826], ["Si", 0.5, 0.8333, 0.3826], ["Si", 0.5, 0.3333, 0.3826], ["Si", 0.6667, 0.6667, 0.3826], ["Si", 0.8333, 0.0, 0.3826], ["Si", 0.6667, 0.1667, 0.3826], ["Si", 0.8333, 0.5, 0.3826], ["Si", 0.0, 0.8333, 0.3826], ["Si", 0.0, 0.3333, 0.3826], ["C", 1.0, 0.5, 0.3706], ["C", 0.1667, 0.8333, 0.3706], ["C", 0.0, 0.0, 0.3706], ["C", 0.1667, 0.3333, 0.3706], ["C", 0.3333, 0.6667, 0.3706], ["C", 0.3333, 0.1667, 0.3706], ["C", 0.5, 0.5, 0.3706], ["C", 0.6667, 0.8333, 0.3706], ["C", 0.5, 1.0, 0.3706], ["C", 0.6667, 0.3333, 0.3706], ["C", 0.8333, 0.6667, 0.3706], ["C", 0.8333, 0.1667, 0.3706], ["Si", 1.0, 0.5, 0.3341], ["Si", 0.1667, 0.8333, 0.3341], ["Si", 0.0, 0.0, 0.3341], ["Si", 0.1667, 0.3333, 0.3341], ["Si", 0.3333, 0.6667, 0.3341], ["Si", 0.3333, 0.1667, 0.3341], ["Si", 0.5, 0.5, 0.3341], ["Si", 0.6667, 0.8333, 0.3341], ["Si", 0.5, 1.0, 0.3341], ["Si", 0.6667, 0.3333, 0.3341], ["Si", 0.8333, 0.6667, 0.3341], ["Si", 0.8333, 0.1667, 0.3341], ["C", 0.1667, 0.6667, 0.3219], ["C", 0.3333, 0.0, 0.3219], ["C", 0.1667, 0.1667, 0.3219], ["C", 0.3333, 0.5, 0.3219], ["C", 0.5, 0.8333, 0.3219], ["C", 0.5, 0.3333, 0.3219], ["C", 0.6667, 0.6667, 0.3219], ["C", 0.8333, 0.0, 0.3219], ["C", 0.6667, 0.1667, 0.3219], ["C", 0.8333, 0.5, 0.3219], ["C", 0.0, 0.8333, 0.3219], ["C", 0.0, 0.3333, 0.3219], ["H", 0.1667, 0.6667, 0.3013], ["H", 0.3333, 0.0, 0.3013], ["H", 0.1667, 0.1667, 0.3013], ["H", 0.3333, 0.5, 0.3013], ["H", 0.5, 0.8333, 0.3013], ["H", 0.5, 0.3333, 0.3013], ["H", 0.6667, 0.6667, 0.3013], ["H", 0.8333, 0.0, 0.3013], ["H", 0.6667, 0.1667, 0.3013], ["H", 0.8333, 0.5, 0.3013], ["H", 0.0, 0.8333, 0.3013], ["H", 0.0, 0.3333, 0.3013], ["Si", 0.9992, 0.5134, 0.9989], ["Si", 0.1801, 0.8402, 0.9989], ["Si", 0.0039, 0.9993, 0.9973], ["Si", 0.166, 0.3355, 0.9979], ["Si", 0.3295, 0.665, 0.9987], ["Si", 0.3354, 0.1738, 0.9995], ["Si", 0.5003, 0.5037, 0.999], ["Si", 0.6704, 0.8361, 1.0], ["Si", 0.5022, 0.0014, 0.009], ["Si", 0.6649, 0.3332, 0.9991], ["Si", 0.831, 0.6683, 0.9997], ["Si", 0.8355, 0.1693, 0.9994], ["C", 0.1699, 0.6713, 0.0122], ["C", 0.3379, 0.0076, 0.0132], ["C", 0.1661, 0.1683, 0.0111], ["C", 0.3325, 0.501, 0.0115], ["C", 0.4996, 0.8322, 0.0122], ["C", 0.5013, 0.3375, 0.0119], ["C", 0.6657, 0.6692, 0.0125], ["C", 0.8373, 0.0026, 0.0114], ["C", 0.6695, 0.169, 0.0128], ["C", 0.8294, 0.5004, 0.0121], ["C", 0.0057, 0.8345, 0.0108], ["C", 0.0004, 0.34, 0.0107], ["Si", 0.1665, 0.6667, 0.0482], ["Si", 0.3326, 0.0013, 0.0495], ["Si", 0.1662, 0.1672, 0.0477], ["Si", 0.3325, 0.4994, 0.0479], ["Si", 0.4997, 0.8315, 0.0492], ["Si", 0.5003, 0.335, 0.0481], ["Si", 0.6667, 0.6668, 0.0484], ["Si", 0.8353, 0.0005, 0.0479], ["Si", 0.6684, 0.1685, 0.0495], ["Si", 0.8325, 0.5003, 0.0482], ["Si", 0.001, 0.8334, 0.0476], ["Si", 0.0008, 0.3349, 0.0476], ["C", 0.1667, 0.5, 0.0606], ["C", 0.3333, 0.8333, 0.0606], ["C", 0.1667, 1.0, 0.0606], ["C", 0.3333, 0.3333, 0.0606], ["C", 0.5, 0.6667, 0.0606], ["C", 0.5, 0.1667, 0.0606], ["C", 0.6667, 0.5, 0.0606], ["C", 0.8333, 0.8333, 0.0606], ["C", 0.6667, 1.0, 0.0606], ["C", 0.8333, 0.3333, 0.0606], ["C", 0.0, 0.6667, 0.0606], ["C", 0.0, 0.1667, 0.0606], ["Si", 0.1667, 0.5, 0.0971], ["Si", 0.3333, 0.8333, 0.0971], ["Si", 0.1667, 1.0, 0.0971], ["Si", 0.3333, 0.3333, 0.0971], ["Si", 0.5, 0.6667, 0.0971], ["Si", 0.5, 0.1667, 0.0971], ["Si", 0.6667, 0.5, 0.0971], ["Si", 0.8333, 0.8333, 0.0971], ["Si", 0.6667, 1.0, 0.0971], ["Si", 0.8333, 0.3333, 0.0971], ["Si", 0.0, 0.6667, 0.0971], ["Si", 0.0, 0.1667, 0.0971], ["C", 0.1667, 0.6667, 0.1092], ["C", 0.3333, 0.0, 0.1092], ["C", 0.1667, 0.1667, 0.1092], ["C", 0.3333, 0.5, 0.1092], ["C", 0.5, 0.8333, 0.1092], ["C", 0.5, 0.3333, 0.1092], ["C", 0.6667, 0.6667, 0.1092], ["C", 0.8333, 0.0, 0.1092], ["C", 0.6667, 0.1667, 0.1092], ["C", 0.8333, 0.5, 0.1092], ["C", 0.0, 0.8333, 0.1092], ["C", 0.0, 0.3333, 0.1092], ["Si", 0.1667, 0.6667, 0.1456], ["Si", 0.3333, 0.0, 0.1456], ["Si", 0.1667, 0.1667, 0.1456], ["Si", 0.3333, 0.5, 0.1456], ["Si", 0.5, 0.8333, 0.1456], ["Si", 0.5, 0.3333, 0.1456], ["Si", 0.6667, 0.6667, 0.1456], ["Si", 0.8333, 0.0, 0.1456], ["Si", 0.6667, 0.1667, 0.1456], ["Si", 0.8333, 0.5, 0.1456], ["Si", 0.0, 0.8333, 0.1456], ["Si", 0.0, 0.3333, 0.1456], ["C", 1.0, 0.5, 0.1576], ["C", 0.1667, 0.8333, 0.1576], ["C", 0.0, 0.0, 0.1576], ["C", 0.1667, 0.3333, 0.1576], ["C", 0.3333, 0.6667, 0.1576], ["C", 0.3333, 0.1667, 0.1576], ["C", 0.5, 0.5, 0.1576], ["C", 0.6667, 0.8333, 0.1576], ["C", 0.5, 1.0, 0.1576], ["C", 0.6667, 0.3333, 0.1576], ["C", 0.8333, 0.6667, 0.1576], ["C", 0.8333, 0.1667, 0.1576], ["Si", 1.0, 0.5, 0.1941], ["Si", 0.1667, 0.8333, 0.1941], ["Si", 0.0, 0.0, 0.1941], ["Si", 0.1667, 0.3333, 0.1941], ["Si", 0.3333, 0.6667, 0.1941], ["Si", 0.3333, 0.1667, 0.1941], ["Si", 0.5, 0.5, 0.1941], ["Si", 0.6667, 0.8333, 0.1941], ["Si", 0.5, 1.0, 0.1941], ["Si", 0.6667, 0.3333, 0.1941], ["Si", 0.8333, 0.6667, 0.1941], ["Si", 0.8333, 0.1667, 0.1941], ["C", 0.1667, 0.6667, 0.2063], ["C", 0.3333, 0.0, 0.2063], ["C", 0.1667, 0.1667, 0.2063], ["C", 0.3333, 0.5, 0.2063], ["C", 0.5, 0.8333, 0.2063], ["C", 0.5, 0.3333, 0.2063], ["C", 0.6667, 0.6667, 0.2063], ["C", 0.8333, 0.0, 0.2063], ["C", 0.6667, 0.1667, 0.2063], ["C", 0.8333, 0.5, 0.2063], ["C", 0.0, 0.8333, 0.2063], ["C", 0.0, 0.3333, 0.2063], ["H", 0.1667, 0.6667, 0.2269], ["H", 0.3333, 0.0, 0.2269], ["H", 0.1667, 0.1667, 0.2269], ["H", 0.3333, 0.5, 0.2269], ["H", 0.5, 0.8333, 0.2269], ["H", 0.5, 0.3333, 0.2269], ["H", 0.6667, 0.6667, 0.2269], ["H", 0.8333, 0.0, 0.2269], ["H", 0.6667, 0.1667, 0.2269], ["H", 0.8333, 0.5, 0.2269], ["H", 0.0, 0.8333, 0.2269], ["H", 0.0, 0.3333, 0.2269], ["O", 0.3745, 0.7648, 0.737], ["Sr", 0.8661, 0.4862, 0.5881], ["Sr", 0.681, 0.4908, 0.9387], ["O", 0.0688, 0.4826, 0.7768], ["Sr", 0.129, 0.0014, 0.5878], ["Lu", 0.1282, 0.5928, 0.812], ["O", 0.0018, 0.9886, 0.9661], ["Sr", 0.4011, 0.9444, 0.7027], ["O", 0.3356, 0.6692, 0.9677], ["O", 0.6746, 0.3837, 0.7707], ["O", 0.2117, 0.0061, 0.6999], ["Sr", 0.3234, 0.7996, 0.5884], ["O", 0.6575, 0.928, 0.8561], ["O", 0.8909, 0.2102, 0.9065], ["O", 0.0591, 0.976, 0.8496], ["O", 0.8743, 0.2038, 0.5596], ["O", 0.8566, 0.6543, 0.9037], ["O", 0.5062, 0.498, 0.6791], ["O", 0.1151, 0.3019, 0.673], ["O", 0.669, 0.3271, 0.5617], ["Sr", 0.9562, 0.9566, 0.7553], ["O", 0.3415, 0.1728, 0.9685], ["O", 0.1307, 0.5578, 0.8519], ["Sr", 0.9626, 0.3128, 0.8656], ["O", 0.9504, 0.6715, 0.6682], ["O", 0.3072, 0.1565, 0.5592], ["O", 0.3444, 0.6546, 0.559], ["Sr", 0.8313, 0.0135, 0.939], ["O", 0.8304, 0.6614, 0.5625], ["Lu", 0.4995, 0.6958, 0.9429], ["O", 0.2104, 0.2405, 0.6118], ["Sr", 0.0203, 0.7836, 0.9437], ["Lu", 0.5707, 0.9399, 0.649], ["O", 0.9559, 0.7352, 0.7344], ["O", 0.8171, 0.6675, 0.9689], ["O", 0.7368, 0.6566, 0.8482], ["O", 0.4011, 0.4223, 0.7395], ["O", 0.8953, 0.3563, 0.6285], ["Sr", 0.3014, 0.2728, 0.6982], ["Sr", 0.6498, 0.6761, 0.5863], ["Sr", 0.9914, 0.3703, 0.9429], ["O", 0.012, 0.6977, 0.8123], ["O", 0.4164, 0.2084, 0.8218], ["Sr", 0.1963, 0.4191, 0.5786], ["O", 0.4059, 0.7755, 0.6723], ["Sr", 0.817, 0.9161, 0.8256], ["O", 0.1637, 0.3356, 0.9666], ["Sr", 0.5907, 0.1193, 0.8266], ["O", 0.8233, 0.1697, 0.9685], ["O", 0.8119, 0.8539, 0.6982], ["Sr", 0.6935, 0.0585, 0.5866], ["O", 0.1634, 0.8321, 0.5616], ["O", 0.6652, 0.8574, 0.5604], ["Sr", 0.33, 0.3204, 0.9368], ["O", 0.2259, 0.8676, 0.9688], ["Sr", 0.5372, 0.8225, 0.7767], ["Sr", 0.8325, 0.2668, 0.7678], ["O", 0.3341, 0.7749, 0.807], ["Sr", 0.6512, 0.44, 0.8765], ["Sr", 0.9873, 0.188, 0.6327], ["O", 0.7294, 0.75, 0.7783], ["Sr", 0.3611, 0.4493, 0.6391], ["Sr", 0.188, 0.4421, 0.7425], ["Sr", 0.7349, 0.6786, 0.6546], ["Sr", 0.7535, 0.5717, 0.8052], ["O", 0.4814, 0.2268, 0.9093], ["Sr", 0.6243, 0.0794, 0.8892], ["O", 0.6238, 0.4868, 0.6213], ["O", 0.7373, 0.9146, 0.632], ["Sr", 0.9893, 0.7281, 0.8614], ["O", 0.1907, 0.0041, 0.7717], ["O", 0.7217, 0.0536, 0.7946], ["Sr", 0.4061, 0.2533, 0.7749], ["O", 0.4993, 0.5077, 0.9675], ["O", 0.4739, 0.4763, 0.5617], ["O", 0.661, 0.8356, 0.9689], ["O", 0.9841, 0.0088, 0.5597], ["Sr", 0.882, 0.1176, 0.6964], ["O", 0.0365, 0.5037, 0.5597], ["Sr", 0.6739, 0.297, 0.6478], ["Sr", 0.392, 0.763, 0.8537], ["Sr", 0.2144, 0.9543, 0.8154], ["Sr", 0.6926, 0.5638, 0.7414], ["Sr", 0.3096, 0.136, 0.8661], ["Sr", 0.1585, 0.7675, 0.7585], ["O", 0.9976, 0.5463, 0.9685], ["O", 0.5871, 0.88, 0.918], ["O", 0.6497, 0.0928, 0.6792], ["Sr", 0.4683, 0.0769, 0.9482], ["Sr", 0.5089, 0.6883, 0.7035], ["O", 0.4896, 0.9967, 0.5608], ["Lu", 0.9979, 0.824, 0.6975], ["O", 0.5319, 0.0687, 0.6233], ["O", 0.7404, 0.2969, 0.8581], ["O", 0.382, 0.9694, 0.8599], ["O", 0.6536, 0.3087, 0.9683], ["Sr", 0.4772, 0.2819, 0.59], ["O", 0.2567, 0.5788, 0.6173], ["Sr", 0.695, 0.7656, 0.8867], ["O", 0.5155, 0.5583, 0.9134], ["O", 0.9745, 0.1952, 0.7386], ["Sr", 0.1011, 0.5572, 0.6528]]}, "structure_after_r2scan": {"lattice_angstrom": [[9.228, 5.328, 0.0], [-9.228, 5.328, 0.0], [0.0, 0.0, 51.886]], "sites_fractional": [["Si", 0.008, 0.5048, 0.5288], ["Si", 0.1663, 0.8329, 0.53], ["Si", 0.9921, 0.996, 0.5289], ["Si", 0.1664, 0.3312, 0.5186], ["Si", 0.3346, 0.6663, 0.528], ["Si", 0.3296, 0.1636, 0.5281], ["Si", 0.4976, 0.4949, 0.5296], ["Si", 0.6654, 0.843, 0.5292], ["Si", 0.4965, 0.0002, 0.529], ["Si", 0.6705, 0.3303, 0.5301], ["Si", 0.8347, 0.6666, 0.5301], ["Si", 0.846, 0.1727, 0.5285], ["C", 0.1697, 0.6696, 0.5162], ["C", 0.3311, 0.9995, 0.5162], ["C", 0.163, 0.1623, 0.5154], ["C", 0.3352, 0.4987, 0.5155], ["C", 0.4979, 0.8342, 0.516], ["C", 0.5015, 0.3311, 0.5172], ["C", 0.6651, 0.6681, 0.5184], ["C", 0.833, 0.0018, 0.5156], ["C", 0.6704, 0.1658, 0.5173], ["C", 0.8354, 0.4995, 0.5174], ["C", 0.9994, 0.8323, 0.517], ["C", 0.0035, 0.3385, 0.5144], ["Si", 0.1672, 0.6682, 0.48], ["Si", 0.3331, 0.9994, 0.4801], ["Si", 0.1656, 0.1645, 0.4787], ["Si", 0.3347, 0.5008, 0.4787], ["Si", 0.4996, 0.8342, 0.48], ["Si", 0.5014, 0.3329, 0.4804], ["Si", 0.6668, 0.6671, 0.4809], ["Si", 0.8324, 0.9996, 0.4798], ["Si", 0.667, 0.1659, 0.4805], ["Si", 0.8337, 0.5003, 0.4805], ["Si", 0.9995, 0.8325, 0.4804], ["Si", 0.9994, 0.3343, 0.4783], ["C", 0.1667, 0.5, 0.4676], ["C", 0.3333, 0.8333, 0.4676], ["C", 0.1667, 1.0, 0.4676], ["C", 0.3333, 0.3333, 0.4676], ["C", 0.5, 0.6667, 0.4676], ["C", 0.5, 0.1667, 0.4676], ["C", 0.6667, 0.5, 0.4676], ["C", 0.8333, 0.8333, 0.4676], ["C", 0.6667, 1.0, 0.4676], ["C", 0.8333, 0.3333, 0.4676], ["C", 0.0, 0.6667, 0.4676], ["C", 0.0, 0.1667, 0.4676], ["Si", 0.1667, 0.5, 0.4311], ["Si", 0.3333, 0.8333, 0.4311], ["Si", 0.1667, 1.0, 0.4311], ["Si", 0.3333, 0.3333, 0.4311], ["Si", 0.5, 0.6667, 0.4311], ["Si", 0.5, 0.1667, 0.4311], ["Si", 0.6667, 0.5, 0.4311], ["Si", 0.8333, 0.8333, 0.4311], ["Si", 0.6667, 1.0, 0.4311], ["Si", 0.8333, 0.3333, 0.4311], ["Si", 0.0, 0.6667, 0.4311], ["Si", 0.0, 0.1667, 0.4311], ["C", 0.1667, 0.6667, 0.419], ["C", 0.3333, 0.0, 0.419], ["C", 0.1667, 0.1667, 0.419], ["C", 0.3333, 0.5, 0.419], ["C", 0.5, 0.8333, 0.419], ["C", 0.5, 0.3333, 0.419], ["C", 0.6667, 0.6667, 0.419], ["C", 0.8333, 0.0, 0.419], ["C", 0.6667, 0.1667, 0.419], ["C", 0.8333, 0.5, 0.419], ["C", 0.0, 0.8333, 0.419], ["C", 0.0, 0.3333, 0.419], ["Si", 0.1667, 0.6667, 0.3826], ["Si", 0.3333, 0.0, 0.3826], ["Si", 0.1667, 0.1667, 0.3826], ["Si", 0.3333, 0.5, 0.3826], ["Si", 0.5, 0.8333, 0.3826], ["Si", 0.5, 0.3333, 0.3826], ["Si", 0.6667, 0.6667, 0.3826], ["Si", 0.8333, 0.0, 0.3826], ["Si", 0.6667, 0.1667, 0.3826], ["Si", 0.8333, 0.5, 0.3826], ["Si", 0.0, 0.8333, 0.3826], ["Si", 0.0, 0.3333, 0.3826], ["C", 1.0, 0.5, 0.3706], ["C", 0.1667, 0.8333, 0.3706], ["C", 0.0, 0.0, 0.3706], ["C", 0.1667, 0.3333, 0.3706], ["C", 0.3333, 0.6667, 0.3706], ["C", 0.3333, 0.1667, 0.3706], ["C", 0.5, 0.5, 0.3706], ["C", 0.6667, 0.8333, 0.3706], ["C", 0.5, 1.0, 0.3706], ["C", 0.6667, 0.3333, 0.3706], ["C", 0.8333, 0.6667, 0.3706], ["C", 0.8333, 0.1667, 0.3706], ["Si", 1.0, 0.5, 0.3341], ["Si", 0.1667, 0.8333, 0.3341], ["Si", 0.0, 0.0, 0.3341], ["Si", 0.1667, 0.3333, 0.3341], ["Si", 0.3333, 0.6667, 0.3341], ["Si", 0.3333, 0.1667, 0.3341], ["Si", 0.5, 0.5, 0.3341], ["Si", 0.6667, 0.8333, 0.3341], ["Si", 0.5, 1.0, 0.3341], ["Si", 0.6667, 0.3333, 0.3341], ["Si", 0.8333, 0.6667, 0.3341], ["Si", 0.8333, 0.1667, 0.3341], ["C", 0.1667, 0.6667, 0.3219], ["C", 0.3333, 0.0, 0.3219], ["C", 0.1667, 0.1667, 0.3219], ["C", 0.3333, 0.5, 0.3219], ["C", 0.5, 0.8333, 0.3219], ["C", 0.5, 0.3333, 0.3219], ["C", 0.6667, 0.6667, 0.3219], ["C", 0.8333, 0.0, 0.3219], ["C", 0.6667, 0.1667, 0.3219], ["C", 0.8333, 0.5, 0.3219], ["C", 0.0, 0.8333, 0.3219], ["C", 0.0, 0.3333, 0.3219], ["H", 0.1667, 0.6667, 0.3013], ["H", 0.3333, 0.0, 0.3013], ["H", 0.1667, 0.1667, 0.3013], ["H", 0.3333, 0.5, 0.3013], ["H", 0.5, 0.8333, 0.3013], ["H", 0.5, 0.3333, 0.3013], ["H", 0.6667, 0.6667, 0.3013], ["H", 0.8333, 0.0, 0.3013], ["H", 0.6667, 0.1667, 0.3013], ["H", 0.8333, 0.5, 0.3013], ["H", 0.0, 0.8333, 0.3013], ["H", 0.0, 0.3333, 0.3013], ["Si", 0.9976, 0.5086, 0.9987], ["Si", 0.1775, 0.8375, 0.9993], ["Si", 0.0039, 0.9969, 0.997], ["Si", 0.1625, 0.3332, 0.9978], ["Si", 0.3275, 0.6635, 0.9989], ["Si", 0.3351, 0.1711, 0.9998], ["Si", 0.4973, 0.4988, 0.9999], ["Si", 0.6666, 0.8314, 0.0004], ["Si", 0.5006, 0.9987, 0.0095], ["Si", 0.6641, 0.329, 0.9995], ["Si", 0.8289, 0.6659, 0.9996], ["Si", 0.831, 0.1626, 0.9993], ["C", 0.1671, 0.6679, 0.012], ["C", 0.3359, 0.0047, 0.0132], ["C", 0.1655, 0.1669, 0.0108], ["C", 0.33, 0.4985, 0.0113], ["C", 0.4976, 0.8297, 0.0123], ["C", 0.5008, 0.3345, 0.0121], ["C", 0.6637, 0.6656, 0.0125], ["C", 0.8356, 0.9983, 0.0111], ["C", 0.6681, 0.1658, 0.0131], ["C", 0.8288, 0.4985, 0.0118], ["C", 0.0034, 0.8319, 0.0107], ["C", 0.9968, 0.3355, 0.0104], ["Si", 0.1659, 0.666, 0.0482], ["Si", 0.3326, 0.0009, 0.0497], ["Si", 0.1661, 0.1671, 0.0476], ["Si", 0.3318, 0.499, 0.0479], ["Si", 0.4993, 0.8313, 0.0494], ["Si", 0.5003, 0.3344, 0.0483], ["Si", 0.6665, 0.6662, 0.0485], ["Si", 0.8351, 0.9997, 0.0478], ["Si", 0.668, 0.1677, 0.0496], ["Si", 0.8323, 0.5, 0.048], ["Si", 0.0005, 0.8327, 0.0476], ["Si", 0.9999, 0.334, 0.0475], ["C", 0.1667, 0.5, 0.0606], ["C", 0.3333, 0.8333, 0.0606], ["C", 0.1667, 1.0, 0.0606], ["C", 0.3333, 0.3333, 0.0606], ["C", 0.5, 0.6667, 0.0606], ["C", 0.5, 0.1667, 0.0606], ["C", 0.6667, 0.5, 0.0606], ["C", 0.8333, 0.8333, 0.0606], ["C", 0.6667, 1.0, 0.0606], ["C", 0.8333, 0.3333, 0.0606], ["C", 0.0, 0.6667, 0.0606], ["C", 0.0, 0.1667, 0.0606], ["Si", 0.1667, 0.5, 0.0971], ["Si", 0.3333, 0.8333, 0.0971], ["Si", 0.1667, 1.0, 0.0971], ["Si", 0.3333, 0.3333, 0.0971], ["Si", 0.5, 0.6667, 0.0971], ["Si", 0.5, 0.1667, 0.0971], ["Si", 0.6667, 0.5, 0.0971], ["Si", 0.8333, 0.8333, 0.0971], ["Si", 0.6667, 1.0, 0.0971], ["Si", 0.8333, 0.3333, 0.0971], ["Si", 0.0, 0.6667, 0.0971], ["Si", 0.0, 0.1667, 0.0971], ["C", 0.1667, 0.6667, 0.1092], ["C", 0.3333, 0.0, 0.1092], ["C", 0.1667, 0.1667, 0.1092], ["C", 0.3333, 0.5, 0.1092], ["C", 0.5, 0.8333, 0.1092], ["C", 0.5, 0.3333, 0.1092], ["C", 0.6667, 0.6667, 0.1092], ["C", 0.8333, 0.0, 0.1092], ["C", 0.6667, 0.1667, 0.1092], ["C", 0.8333, 0.5, 0.1092], ["C", 0.0, 0.8333, 0.1092], ["C", 0.0, 0.3333, 0.1092], ["Si", 0.1667, 0.6667, 0.1456], ["Si", 0.3333, 0.0, 0.1456], ["Si", 0.1667, 0.1667, 0.1456], ["Si", 0.3333, 0.5, 0.1456], ["Si", 0.5, 0.8333, 0.1456], ["Si", 0.5, 0.3333, 0.1456], ["Si", 0.6667, 0.6667, 0.1456], ["Si", 0.8333, 0.0, 0.1456], ["Si", 0.6667, 0.1667, 0.1456], ["Si", 0.8333, 0.5, 0.1456], ["Si", 0.0, 0.8333, 0.1456], ["Si", 0.0, 0.3333, 0.1456], ["C", 1.0, 0.5, 0.1576], ["C", 0.1667, 0.8333, 0.1576], ["C", 0.0, 0.0, 0.1576], ["C", 0.1667, 0.3333, 0.1576], ["C", 0.3333, 0.6667, 0.1576], ["C", 0.3333, 0.1667, 0.1576], ["C", 0.5, 0.5, 0.1576], ["C", 0.6667, 0.8333, 0.1576], ["C", 0.5, 1.0, 0.1576], ["C", 0.6667, 0.3333, 0.1576], ["C", 0.8333, 0.6667, 0.1576], ["C", 0.8333, 0.1667, 0.1576], ["Si", 1.0, 0.5, 0.1941], ["Si", 0.1667, 0.8333, 0.1941], ["Si", 0.0, 0.0, 0.1941], ["Si", 0.1667, 0.3333, 0.1941], ["Si", 0.3333, 0.6667, 0.1941], ["Si", 0.3333, 0.1667, 0.1941], ["Si", 0.5, 0.5, 0.1941], ["Si", 0.6667, 0.8333, 0.1941], ["Si", 0.5, 1.0, 0.1941], ["Si", 0.6667, 0.3333, 0.1941], ["Si", 0.8333, 0.6667, 0.1941], ["Si", 0.8333, 0.1667, 0.1941], ["C", 0.1667, 0.6667, 0.2063], ["C", 0.3333, 0.0, 0.2063], ["C", 0.1667, 0.1667, 0.2063], ["C", 0.3333, 0.5, 0.2063], ["C", 0.5, 0.8333, 0.2063], ["C", 0.5, 0.3333, 0.2063], ["C", 0.6667, 0.6667, 0.2063], ["C", 0.8333, 0.0, 0.2063], ["C", 0.6667, 0.1667, 0.2063], ["C", 0.8333, 0.5, 0.2063], ["C", 0.0, 0.8333, 0.2063], ["C", 0.0, 0.3333, 0.2063], ["H", 0.1667, 0.6667, 0.2269], ["H", 0.3333, 0.0, 0.2269], ["H", 0.1667, 0.1667, 0.2269], ["H", 0.3333, 0.5, 0.2269], ["H", 0.5, 0.8333, 0.2269], ["H", 0.5, 0.3333, 0.2269], ["H", 0.6667, 0.6667, 0.2269], ["H", 0.8333, 0.0, 0.2269], ["H", 0.6667, 0.1667, 0.2269], ["H", 0.8333, 0.5, 0.2269], ["H", 0.0, 0.8333, 0.2269], ["H", 0.0, 0.3333, 0.2269], ["O", 0.3823, 0.7125, 0.7374], ["Sr", 0.8649, 0.4971, 0.5881], ["Sr", 0.6698, 0.4765, 0.9413], ["O", 0.053, 0.4009, 0.7743], ["Sr", 0.1335, 0.998, 0.5871], ["Lu", 0.1072, 0.5047, 0.8109], ["O", 0.0075, 0.9874, 0.9657], ["Sr", 0.4008, 0.8783, 0.7038], ["O", 0.3324, 0.6699, 0.9676], ["O", 0.6457, 0.2899, 0.7714], ["O", 0.2067, 0.9329, 0.7008], ["Sr", 0.3333, 0.7994, 0.5878], ["O", 0.6249, 0.8573, 0.8553], ["O", 0.8675, 0.1726, 0.9059], ["O", 0.0282, 0.9081, 0.8482], ["O", 0.8914, 0.2046, 0.5586], ["O", 0.8425, 0.5995, 0.9041], ["O", 0.505, 0.4311, 0.6767], ["O", 0.0905, 0.2278, 0.685], ["O", 0.6749, 0.3241, 0.5621], ["Sr", 0.926, 0.8615, 0.7561], ["O", 0.346, 0.1687, 0.9687], ["O", 0.1299, 0.4479, 0.8484], ["Sr", 0.9319, 0.2248, 0.8631], ["O", 0.9517, 0.6294, 0.6669], ["O", 0.3046, 0.1584, 0.5589], ["O", 0.3369, 0.6446, 0.5587], ["Sr", 0.8245, 0.9885, 0.9401], ["O", 0.8327, 0.6597, 0.5617], ["Lu", 0.489, 0.6687, 0.9447], ["O", 0.2186, 0.2341, 0.6156], ["Sr", 0.0192, 0.7515, 0.9441], ["Lu", 0.579, 0.8923, 0.6512], ["O", 0.95, 0.6371, 0.7343], ["O", 0.8144, 0.6651, 0.9685], ["O", 0.7123, 0.5841, 0.8491], ["O", 0.376, 0.3442, 0.7359], ["O", 0.899, 0.3218, 0.6314], ["Sr", 0.3012, 0.2018, 0.6948], ["Sr", 0.6567, 0.6836, 0.5836], ["Sr", 0.9656, 0.3467, 0.9424], ["O", 0.9833, 0.6024, 0.8157], ["O", 0.3844, 0.1195, 0.8198], ["Sr", 0.1753, 0.4092, 0.5786], ["O", 0.4233, 0.7108, 0.6732], ["Sr", 0.7835, 0.8282, 0.8257], ["O", 0.1545, 0.3329, 0.9662], ["Sr", 0.5564, 0.0264, 0.8262], ["O", 0.8109, 0.1516, 0.9682], ["O", 0.7993, 0.7673, 0.7054], ["Sr", 0.6957, 0.0813, 0.5839], ["O", 0.1667, 0.8307, 0.5616], ["O", 0.6626, 0.8674, 0.5603], ["Sr", 0.3033, 0.2941, 0.9382], ["O", 0.2223, 0.864, 0.969], ["Sr", 0.5146, 0.7321, 0.7774], ["Sr", 0.8079, 0.1787, 0.77], ["O", 0.3072, 0.6951, 0.8057], ["Sr", 0.6458, 0.3727, 0.8796], ["Sr", 0.9974, 0.1597, 0.6396], ["O", 0.7068, 0.653, 0.7792], ["Sr", 0.3877, 0.4561, 0.637], ["Sr", 0.1363, 0.3222, 0.7365], ["Sr", 0.7372, 0.6428, 0.6569], ["Sr", 0.7234, 0.469, 0.809], ["O", 0.465, 0.1596, 0.9052], ["Sr", 0.5978, 0.0173, 0.8892], ["O", 0.6304, 0.5025, 0.6182], ["O", 0.779, 0.9007, 0.6467], ["Sr", 0.9681, 0.6707, 0.8623], ["O", 0.167, 0.917, 0.7712], ["O", 0.6937, 0.9622, 0.7957], ["Sr", 0.3759, 0.1673, 0.774], ["O", 0.4916, 0.4958, 0.9681], ["O", 0.4783, 0.4802, 0.561], ["O", 0.6498, 0.8222, 0.9692], ["O", 0.9819, 0.9977, 0.5596], ["Sr", 0.8494, 0.0198, 0.698], ["O", 0.0279, 0.5025, 0.5597], ["Sr", 0.6728, 0.2433, 0.6506], ["Sr", 0.3623, 0.6791, 0.8544], ["Sr", 0.1824, 0.8664, 0.8152], ["Sr", 0.6888, 0.4838, 0.7435], ["Sr", 0.2881, 0.0682, 0.8642], ["Sr", 0.1571, 0.6863, 0.7585], ["O", 0.9954, 0.5358, 0.9677], ["O", 0.5901, 0.8361, 0.9164], ["O", 0.6357, 0.0428, 0.6813], ["Sr", 0.4636, 0.0592, 0.9503], ["Sr", 0.4903, 0.5969, 0.7069], ["O", 0.486, 0.9998, 0.5603], ["Lu", 0.9931, 0.7527, 0.7001], ["O", 0.5448, 0.0208, 0.6248], ["O", 0.7138, 0.2273, 0.8542], ["O", 0.3265, 0.8744, 0.8588], ["O", 0.6542, 0.2994, 0.9687], ["Sr", 0.4792, 0.2977, 0.5875], ["O", 0.2615, 0.5747, 0.6169], ["Sr", 0.6719, 0.705, 0.8877], ["O", 0.4901, 0.5148, 0.9142], ["O", 0.9274, 0.0877, 0.7416], ["Sr", 0.1008, 0.5343, 0.6515]]}, "definitions": "The barrier for holes is the channel's valence edge less the insulator's, and that for electrons is the insulator's conduction edge less the channel's. By our own rule, the glass's valence edge passes over one filled level for every 20 anions, which in oxides usually puts it 0.2 to 0.7 eV under the highest, and with nitrogen can put it further. Its conduction edge passes over up to as many empty levels that are spread over fewer than ten atoms.", "run_times": ["r²SCAN and HSE06 on the channel's crystal (8 atoms): 8 s on 16 vCPUs (Intel Xeon).", "melt, quench and vibrations of the glass with PET-MAD, 6 runs (90 atoms): 527 to 1,215 s each on 4 vCPUs (Intel Xeon).", "r²SCAN relaxation of the glass in the DFT code, 6 runs (90 atoms): 305 to 1,094 s each on 16 vCPUs (Intel Xeon).", "levels of the glass in the DFT code, once with HSE06 and twice with dielectric-dependent PBE0, 6 runs (90 atoms): 444 to 927 s each on 16 vCPUs (Intel Xeon).", "melt and quench of the insulator on the channel with PET-MAD, 10 runs (270 atoms): 503 to 1,944 s each on 16 vCPUs (AMD EPYC, Intel Xeon).", "r²SCAN relaxation of the stack in the DFT code, 10 runs (366 atoms): 303 to 903 s each on 16 vCPUs (Intel Xeon)."]}